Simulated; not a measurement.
{"formula": "GaTe", "space_group": "C2/m", "property": "the gap and the moments in HISS, a hybrid with two range separations", "method": {"name": "a middle-range hybrid, starting from the crystal as relaxed in r²SCAN+rVV10", "program": "dft", "run_in": "HISS", "in_general": "HISS has exact exchange only at middle range (Lucero et al., 2012). Spin–orbit coupling and zero-point motion are left out. Allowing for those, in our tests it usually beat HSE06 in main-group semiconductors above 1.5 eV (tetrahedral ones mostly within 0.3), copper and silver halides, and wide-gap ionic crystals, though there it stays too narrow. Narrower gaps were too wide, and transition-metal oxides' by up to 3 eV. The DFT code gives the levels and the moments, and our own scripts find the band edges among them.", "caveats": ["Spin–orbit coupling, which is left out, may narrow this gap. In our tests on 257 tellurides, pooled over methods from PBE and r²SCAN to hybrids and G₀W₀, it took 0.2 eV off the gap in the median, and up to 0.6.", "The authors of HISS fitted its three parameters partly to the band gaps of a small set of solids, and this crystal may have been among them."]}, "notes": ["The DFT code calculated the crystal as relaxed in r²SCAN+rVV10, with no atom moved, in HISS, which has exact exchange only at middle range, on PBE: at most 36%, where two electrons are 0.8 Å apart, and none where they meet or are far apart."], "structure": {"cell": {"a": 17.595, "b": 4.084, "c": 10.542, "beta": 105.27}, "sites": [["Ga", "4i", 0.0629, 0, 0.0825], ["Ga", "4i", 0.2604, 0, 0.6987], ["Ga", "4i", 0.3623, 0, 0.5829], ["Te", "4i", 0.0409, 0, 0.3254], ["Te", "4i", 0.3395, 0, 0.3248], ["Te", "4i", 0.345, 0, 0.9481]], "relaxed_in": "r²SCAN+rVV10", "starting_structure": "a measured one from the Crystallography Open Database"}, "values": {"band_gap_by_HISS_in_eV": 1.92, "excess_of_the_least_direct_gap_over_the_band_gap_by_HISS_in_eV": 0.03}, "notes_on_the_results": {"notes": ["Band gap (HISS): 1.92 eV, indirect, from the zone-boundary point k = (1, 0, −0.5) to a point near k = (0.95, 0, −0.29). At their nearest, the two edges' k-points lie 0.12 Å⁻¹ apart. The least direct gap is 1.94 eV, at a point near k = (1, 0, −0.37). Spin–orbit coupling, which is left out, may narrow this gap. In our tests on 257 tellurides, pooled over methods from PBE and r²SCAN to hybrids and G₀W₀, it took 0.2 eV off the gap in the median, and up to 0.6. r²SCAN+rVV10's own gap is 1.31 eV, and its least direct gap is 1.33 eV. Here k is in the reciprocal axes of the conventional cell."]}, "run_times": {"this_calculation": ["HISS single point with band energies (12 atoms, 60 k-points, bands at 6 k-points): 2.7 min on 32 vCPUs (AMD EPYC)."]}}